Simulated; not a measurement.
{"formula": "U2Ni12P7", "space_group": "P-6", "property": "electric field gradients and quadrupole couplings", "method": {"name": "r²SCAN", "program": "our DFT code", "known_error": "In our tests on 74 crystals, none a known magnet or with a U, 83 quadrupole couplings lay typically 10% from the measured ones, but small ones can be far off, and in four salts with nearly degenerate d orbitals Fe's Mössbauer splittings were mostly 1.6 to 3 times too large."}, "notes": ["The gradients are for atoms at rest. Vzz is the tensor's principal value of largest size. A coupling is the size of eQVzz/h, for the isotope's tabulated quadrupole moment Q (Stone, IAEA, INDC(NDS)-0833, 2021). A site's number counts its element's sites in the structure's order.", "Spin–orbit coupling is left out, which can move the gradients at and beside U. In our tests it moved some heavy elements' by next to nothing, and Bi's in Bi₂Se₃ by over half.", "The gradient at Ni1, Ni2, Ni3 and Ni4 is less sure than the known error says. In our repeats of gradients over 0.3 × 10²¹ V/m² that passed our other checks, our DFT code's and VASP's sizes differed by over a quarter at 17 of 48 sites of Ni and 12 of 44 of Ir, against 4% of all others.", "The remaining notes are on the crystal's structure and ground state.", "A partly filled 5f shell has several states in r²SCAN, and a calculation can end in one that is up to 0.1 eV per atom above the lowest, with another gap and another ranking of the magnetic orders. In our tests, r²SCAN's volumes for metals with moments on uranium ran from 4% too small to 7% too large.", "DFT can miss strong correlation in the 5f bands of uranium, so the real states at the Fermi level may be quite different.", "r²SCAN can give a metal moments that are too large, or that the real one lacks, and can choose the wrong order."], "caution": "Some of these results are doubtful; see the notes after them.", "structure": {"cell": {"a": 9.038, "c": 3.671}, "sites": [["U", "1a", 0, 0, 0], ["U", "1d", "1/3", "2/3", 0.5], ["Ni", "3j", 0.0991, 0.3938, 0], ["Ni", "3j", 0.3943, 0.2114, 0], ["Ni", "3k", 0.0494, 0.7646, 0.5], ["Ni", "3k", 0.5474, 0.1212, 0.5], ["P", "1e", "2/3", "1/3", 0], ["P", "3j", 0.0715, 0.6292, 0], ["P", "3k", 0.2658, 0.0402, 0.5]], "relaxed_in": "r²SCAN", "starting_structure": "a calculated one from the Materials Project"}, "values": {"sites": {"U1": {"Vzz_1e21_V_per_m2": null}, "U2": {"Vzz_1e21_V_per_m2": null}, "Ni1": {"Vzz_1e21_V_per_m2": 2.94, "asymmetry": 0.05, "Vzz_axis": "at right angles to c", "isotope": "61Ni", "quadrupole_coupling_size_MHz": 11.5, "highest_NQR_line_MHz": 5.75}, "Ni2": {"Vzz_1e21_V_per_m2": -1.34, "asymmetry": 0.74, "Vzz_axis": "at right angles to c", "isotope": "61Ni", "quadrupole_coupling_size_MHz": 5.23, "highest_NQR_line_MHz": 2.84}, "Ni3": {"Vzz_1e21_V_per_m2": 1.91, "asymmetry": 0.49, "Vzz_axis": "at right angles to c", "isotope": "61Ni", "quadrupole_coupling_size_MHz": 7.47, "highest_NQR_line_MHz": 3.88}, "Ni4": {"Vzz_1e21_V_per_m2": 1.17, "asymmetry": 0.47, "isotope": "61Ni", "quadrupole_coupling_size_MHz": 4.57, "highest_NQR_line_MHz": 2.37}, "P1": {"Vzz_1e21_V_per_m2": 4.24, "asymmetry": 0.04}, "P2": {"Vzz_1e21_V_per_m2": 2.72, "asymmetry": 0.68}, "P3": {"Vzz_1e21_V_per_m2": 2.6, "asymmetry": 0.18}}}, "ground_state": {"method": "r²SCAN", "program": "our DFT code", "energy_above_hull_meV_per_atom": 9, "magnetic_order": "antiferromagnetic", "kind_of_order_is_decided_in_this_method": false}, "notes_on_the_results": {"notes": ["In 10²¹ V/m², Vzz comes out as −8.5 (asymmetry 0.75) at U1 and −7.16 (asymmetry 0.37) at U2. That isn't given as a value, since the f shell may be partly filled, and this calculation can't be relied on for which of its orbitals are filled.", "By Löwdin's projections, Ni1's d orbitals hold 8.87 electrons, and dxy + dx²−y² − (dxz + dyz)/2 − dz² is +0.10, with z along the axis of Vzz; Ni2's d orbitals hold 8.89 electrons, and dxy + dx²−y² − (dxz + dyz)/2 − dz² is −0.02, with z along the axis of Vzz; Ni3's d orbitals hold 8.88 electrons, and dxy + dx²−y² − (dxz + dyz)/2 − dz² is +0.05, with z along the axis of Vzz. These counts move charge from anions to cations, so they compare only between sites with like neighbours, and to about 0.03 electron. A positive imbalance makes Vzz more positive, but uneven p orbitals, which aren't counted, often outweigh it.", "At P1, P2 and P3, a coarser mesh of k-points may change the gradient by up to a quarter, or by 0.04 × 10²¹ V/m² where it is small.", "The gradients are those of the magnetic state, whose order, uneven filling of the orbitals or slight distortion can give a site a gradient or an asymmetry that the structure's symmetry forbids. Where it makes a site's atoms differ, the largest is given. Vzz runs from +2.40 to +2.94 at Ni1, from −1.34 to +1.25 at Ni2, from +1.66 to +1.91 at Ni3, from −0.86 to +1.17 at Ni4 and from +2.29 to +2.60 at P3. An NQR line leaves out the hyperfine field of that order, which would split it.", "The remaining notes are on the crystal's structure and ground state.", "The ground state's moments on uranium are the spins alone, without the orbital moments that spin–orbit coupling brings. The real moments on uranium, and their order, may be quite different, and in many such metals they vanish.", "The magnetic order is undecided, since a further order might lie lower by a rougher run, and the search that included it couldn't be completed.", "In its magnetic order, a distortion strains the crystal by up to 0.7% and shifts atoms by up to 0.03 Å, which is averaged out in the structure that is given."]}, "run_times": {"this_property": ["Our DFT code, r²SCAN single point with electric field gradients, 2 runs (42 atoms, spin-polarised): 19 min (108 k-points) and 52 min (192 k-points) on 16 vCPUs (AMD EPYC).", "Our DFT code, r²SCAN single point (42 atoms, 252 k-points, spin-polarised): 79 min on 16 vCPUs (AMD EPYC).", "Together these used 40 vCPU-hours."]}}